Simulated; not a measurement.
{"formula": "ZrTi4S8", "space_group": "R-3m", "property": "orbital make-up of the electronic states", "method": {"name": "r²SCAN, with Löwdin's projections of the states", "program": "our DFT code", "known_error": "In our tests on 61 crystals, our DFT code and VASP agreed within 0.05 eV on a centre and 1 point on a share nine times in ten, but another choice of orbitals often changes a share by 10 to 60% of itself, and typically moves a centre by 0.1 eV, or by 0.3 for an early metal's d and 0.7 for a metal's p."}, "notes": ["Our DFT code projects the states on free atoms' orbitals, made orthogonal by Löwdin's method, and our own script averages over energy, so counts and shares are approximate.", "A shell's centre is the mean energy of the middle 80% of its filled states, over all its element's atoms, and its marks are the means around their 10% and 90% points. Its count includes its share of the bonds, so a formally empty shell has one too.", "Energies are from the Fermi level, and states are counted down to −17 eV. A shell may have gaps between its marks, so its centre is a mean and needn't be a level. Weight in a distant band can pull a mark far out, and the centre too.", "Densities of states are of both spins, and are converged to about 5%, except beside narrow peaks and in dips. Those at the Fermi level are averaged over about 0.1 eV, so beside a steep edge they take in its tail.", "The rest of the states lies in shells that aren't named, such as most elements' outer s, or in no orbital, as between the atoms. Most metals' empty p shells aren't projected on, so their neighbours' counts and shares take in part of that weight."], "caution": "The crystal's structure or ground state is in some doubt; see the notes after the results.", "structure": {"cell": {"a": 6.912, "c": 17.806}, "sites": [["Zr", "3a", 0, 0, 0], ["Ti", "3b", 0, 0, 0.5], ["Ti", "9d", 0.5, 0, 0.5], ["S", "6c", 0, 0, 0.2436], ["S", "18h", 0.1634, 0.8366, 0.5813]], "relaxed_in": "r²SCAN", "starting_structure": "a calculated one from the Alexandria database"}, "values": {"filled_shells": {"Zr 4d": {"electrons_per_atom": 2.8, "centre_eV": null, "lower_mark_eV": null, "upper_mark_eV": -0.5}, "Ti 3d": {"electrons_per_atom": 2.7, "centre_eV": -3.36, "lower_mark_eV": null, "upper_mark_eV": -0.3}, "S 3p": {"electrons_per_atom": 4.6, "centre_eV": -4.14, "lower_mark_eV": -5.8, "upper_mark_eV": -2.4}}, "states_at_the_fermi_level_per_eV_per_atom": 0.53, "mean_states_per_eV_per_atom_in_ranges_from_the_fermi_level": {"−1.5 to 0 eV": 0.21, "−0.3 to 0 eV": 0.43, "0 to 0.3 eV": 0.65, "0 to 1.5 eV": 0.99}, "shares_at_the_fermi_level_percent": {"Ti 3d": 76, "S 3p": 12, "Zr 4d": 8, "the rest": 4}, "states_at_the_fermi_level_per_eV_per_atom_of_its_element": {"Zr 4d": 0.53, "Ti 3d": 1.31, "S 3p": 0.1}}, "ground_state": {"method": "r²SCAN", "program": "our DFT code", "energy_above_hull_meV_per_atom": 21, "magnetic_order": "ferromagnetic", "kind_of_order_is_decided_in_this_method": false}, "notes_on_the_results": {"notes": ["Part of Zr 4d lies far down, among the s bands, which pull its lower mark down to −11.0 eV, and can pull its centre too, which comes out at −4.44 eV, so neither is given as a value.", "Part of Ti 3d lies far down, among the s bands, which pull its lower mark down to −8.2 eV, so that isn't given as a value.", "Within 1.5 eV of the Fermi level the density of states, per eV and atom and averaged over about 0.1 eV, is highest (1.69) at +1.35 eV. Within 1.5 eV of the Fermi level it is lowest (0.027) at −1.25 eV.", "The remaining notes are on the crystal's structure and ground state.", "The magnetic order is undecided, since the lowest states are too close to rank with confidence. DFT often gives a metal weak moments that the real one lacks, so this one's may not be real."]}, "run_times": {"this_property": ["Our DFT code, r²SCAN single point with density of states, 3 runs (13 atoms, 12×12×12 k-mesh for the density of states, spin-polarised): from 77 s (10×10×10 k-mesh) to 2.8 min (6×6×6 k-mesh) on 16 vCPUs (AMD EPYC), summing to 5.9 min."]}}